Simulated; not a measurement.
{"formula": "SrIn2P2", "space_group": "P6_3/mmc", "property": "point defect", "of": {"defect": "P vacancy"}, "method": {"name": "r²SCAN+rVV10 supercell at one k-point, searched from several starting structures in PBEsol, corrected for its size, and set against HSE06's band edges", "program": "VASP 6.6.1, with our DFT code for the band edges and the permittivity, and pydefect 0.10.1 for the correction", "known_error": "This sort of defect wasn't checked systematically, but donors' levels deeper than 0.1 eV were 0.4 eV from measured ones on average, and anion vacancies' 0.6 eV; formation energies were 0.5 eV off for Schottky and Frenkel pairs, nearly all in halides, and a like calculation of neutral oxygen vacancies was 0.8 eV off."}, "notes": ["Charges from +3 to −3 were calculated, in a supercell of 70 atoms whose images lie 10.9 Å apart. There, at one mean-value k-point, away from Γ, VASP relaxed 17 defect structures with PBEsol, and then, with r²SCAN+rVV10, the best at each charge that the defect held. A relaxation stops, often at its first step in the second functional, once it is predicted to gain under 4 meV more in the first or 8 meV in the second, and that gain is counted. One that runs out of steps may have up to 50 meV left. The size correction (after Kumagai and Oba) uses a static permittivity of 14.6 to 17.9 by axis."], "caution": "Some of these results are doubtful; see the notes after them.", "values": {"host_band_gap_eV": 1.02, "stable_charges": [1, 0, -1, -2], "transition_levels": [{"charges": "+1/0", "above_valence_band_eV": 0.19, "below_conduction_band_eV": 0.83}, {"charges": "0/-1", "above_valence_band_eV": 0.42, "below_conduction_band_eV": 0.6}, {"charges": "-1/-2", "above_valence_band_eV": 0.87, "below_conduction_band_eV": 0.15}], "formation_energy_with_fermi_level_at_valence_band_top_eV": {"+1": 1.71, "0": 1.91, "-1": 2.32, "-2": 3.19, "-3": 4.27}, "formation_energy_with_fermi_level_in_mid_gap_eV": 1.81, "growth_for_these_energies": {"favours_the_defect": "most", "chemical_potentials_from_elements_at_0_K_eV": {"P": -1.01}, "in_equilibrium_with": ["solid SrIn₂ from the Materials Project"]}, "opposite_growth": {"chemical_potentials_from_elements_at_0_K_eV": {"P": -0.23}, "in_equilibrium_with": ["solid InP from the Materials Project", "solid SrP₃ from the Materials Project"], "adds_to_formation_energy_eV": 0.78}, "unpaired_electrons": {"+1": 0, "0": 1, "-1": 0, "-2": 1}, "capture_of_a_carrier": {"charge_before": 0, "captures": "electron", "zero_phonon_line_eV": 0.6, "relaxation_energy_eV": 0.29, "mean_phonon_energy_meV": 19, "huang_rhys_factor": 15.4, "classical_barrier_to_nonradiative_capture_eV": 0.08, "emission_peak_if_radiative_eV": 0.31, "emission_width_at_300_K_eV": 0.29}}, "structure": {"cell": {"a": 4.105, "c": 17.855}, "sites": [["Sr", "2a", 0, 0, 0], ["In", "4f", "1/3", "2/3", 0.1722], ["P", "4f", "1/3", "2/3", 0.6087]], "relaxed_in": "r²SCAN+rVV10", "starting_structure": "a measured one from the Crystallography Open Database"}, "ground_state": {"method": "r²SCAN+rVV10", "program": "our DFT code", "energy_above_hull_meV_per_atom": 0, "magnetic_order": "none"}, "notes_on_the_results": {"notes": ["Aligned by the mean electrostatic potential, HSE06's valence-band top lies 0.17 eV below r²SCAN+rVV10's, and its conduction-band bottom 0.07 eV above r²SCAN+rVV10's, whose gap is 0.78 eV with the supercell's settings. Unless it is said below, a deep level stays put while those edges move, so its depth changes by that edge's shift.", "At a charge of +1, its 3 nearest In (at first 2.63 Å away) move about 0.15 Å inwards, and its 3 nearest Sr (at first 3.06 Å away) move about 0.1 Å outwards. At a charge of 0, with one unpaired electron and 30% of the atoms' spin on one In, its 3 nearest In (at first 2.63 Å away) move about 0.25 Å inwards, and its 3 nearest Sr (at first 3.06 Å away) move about 0.05 Å outwards. At a charge of −1, its 3 nearest In (at first 2.63 Å away) move about 0.4 Å inwards, and its 3 nearest Sr (at first 3.06 Å away) move about 0.05 Å outwards. At a charge of −2, with one unpaired electron and 58% of the atoms' spin on two In and two P, its 3 nearest In (at first 2.63 Å away) move about 0.45 Å inwards, and its 3 nearest Sr (at first 3.06 Å away) move about 0.05 Å inwards.", "At a charge of 0 the defect can capture an electron from the conduction-band bottom, which frees 0.60 eV. The atoms then move, by 3.8 amu^½ Å in mass-weighted distance, and give 0.29 eV to phonons, so the emission peaks at 0.31 eV. Of that relaxation, 0.05 eV is the correction for the cell's size, mostly for the ions' polarisation beyond it. The motion and its forces are only those within the cell. By the forces that set off that motion, the phonons' mean energy is 19 meV, and so the Huang–Rhys factor is 15. That makes the band 0.17 eV wide at half its height in the cold, and 0.29 eV at 300 K. The two states' parabolas cross 0.08 eV up, which is the classical barrier to capture without light. Any error in HSE06's gap passes into these energies. Stiff modes rule the phonons' mean energy, so the Huang–Rhys factor is a lower bound. In our tests in GaN, this method's emission peaks were 0.15 to 0.9 eV too low.", "That near the conduction-band bottom, and at so high a charge, (−1/−2) may not lie in the gap at all, given the error of the correction for the cell's size.", "The charge 0 is stable by only 0.11 eV, which is within this method's error, so it may not be stable at all.", "The remaining notes are on the crystal's structure and ground state.", "Learned potentials relaxed some other structures of this formula and put them higher, and DFT didn't calculate them, so one may still be lower.", "At its size, the gap in r²SCAN+rVV10 is typically 20 to 40% too narrow, by our tests, and can be under half the real one."]}, "run_times": {"this_property": ["Our DFT code, r²SCAN single point, 2 runs (10 atoms): 7 s (72 k-points) and 9 s (243 k-points) on 4 vCPUs (AMD EPYC).", "Our DFT code, r²SCAN single point with band energies, 3 runs (10 atoms): from 9 s (128 k-points, bands at 13 k-points) to 19 s (128 k-points, bands at 66 k-points) on 4 vCPUs (AMD EPYC), summing to 38 s.", "Our DFT code, HSE06 single point with band energies (10 atoms, 98 k-points, bands at 1 k-point): 42 s on 16 vCPUs (AMD EPYC).", "Our DFT code, r²SCAN DFPT Γ-point phonons, permittivity and Born charges with their ground state (10 atoms, 128 k-points, further k-points of its own for the field's response): 60 s on 16 vCPUs (AMD EPYC).", "pydefect, finite-size charge corrections, 41 runs: 2 to 4 s each on 4 vCPUs, summing to 1.8 min.", "Its runs, timed or not, include those on the perfect crystal, and any on an element, but not those behind its hull of competing phases."]}}